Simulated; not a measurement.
{"material": "amorphous SiO₂/largely crystalline HfO₂ with an oxide layer of 75% La and 25% Dy", "family": "dipole layers between amorphous silica and largely crystalline hafnia", "design": {"dopant": "La", "codopant": "Dy", "share": 25}, "added_cations_1e14_per_cm2": {"Dy": 1.81, "La": 5.44}, "method": "Learned potentials made this structure. NEP89 quenched the two films, and PET-MAD relaxed them, and then, with every mass set to 25 u, melted the middle of the stack at 5000 K, held it at 3200 K for 4.5 ps, cooled it to 1400 K in 9 ps and then to 100 K, and relaxed it. r²SCAN in our DFT code at 500 eV (PAW, Γ point, dipole correction) then relaxed it for up to 12 steps, towards 0.12 eV/Å. Atoms tagged 0 stayed where the potentials put them, and those tagged 2 moved as one body. The undoped stacks' and crystalline oxides' values were calculated beforehand in our DFT code, with the same PAW files. A threshold shift is the vacuum step of a blank, which is the same stack with a layer of HfO₂, less this stack's. The learned potential is poor for open 4f shells, so it melted Y in place of Dy, and only the DFT relaxation tells the two apart. There Dy is trivalent, with its 4f electrons held in the core, so their levels are left out of the gap.", "check_against_measurements": "This method missed its check: for six elements, differences between mean shifts were 0.32 V off, where 0.25 was allowed and predicting no change gives 0.44. That supports a large change's direction, and not its size. The other quantities are unchecked. Measured with Dy alone, in other stacks: about −0.25 V from a 1 nm cap, of which an unknown share reached the interface (Van Elshocht et al., Journal of Vacuum Science and Technology B 27, 209, 2009).", "limits": "There is no silicon channel, gate metal or fixed charge, and the layer was put at the interface by hand. The potentials have no explicit long-range electrostatics. PET-MAD's energies favour large dipoles more than r²SCAN's do, so it probably exaggerates differences between layers. The slab's free faces can set its gap. The melt's height is fixed by an assumed volume for each oxide, which the added thickness mostly repeats.", "note": "This is one small glass. Its step scatters from glass to glass by 0.6 to 1.2 V, depending on the layer, so only the mean of many is a prediction. A state's shares are as our DFT code divides it among the atoms, and another division would give other shares.", "caution": "Some of these results are doubtful; see the notes after them.", "zero_of_the_shifts": "The blank only adds HfO₂ to HfO₂, which should shift nothing, yet its vacuum step lies 0.26 ± 0.05 V from that of the stack with no layer, for an unknown cause. So the zero of these shifts is unsure by about that much, and those from the blank were mostly more negative than the measured ones.", "threshold_shift_of_all_cells_V": {"mean": -0.62, "standard_error": 0.06, "cells": 127, "mean_from_the_stack_with_no_layer": -0.359}, "r2SCAN": {"vacuum_step_hafnia_less_silica_eV": -0.24, "slab_gap_eV": 4.292, "highest_filled_state_shares": {"O": 0.95, "Si": 0.0, "Hf": 0.04, "La": 0.0, "Dy": 0.0}, "lowest_empty_state_shares": {"O": 0.59, "Si": 0.12, "Hf": 0.07, "La": 0.22, "Dy": 0.0}, "threshold_shift_V": -0.676, "largest_force_left_eV_per_angstrom": 0.144, "dopants": {"Dy": {"effective_coordination_number": 6.92, "oxygen_bond_angstrom": 2.304, "share_of_its_oxygens_on_Si": 0.0, "share_of_its_oxygens_on_Hf": 0.83}, "La": {"effective_coordination_number": 5.07, "oxygen_bond_angstrom": 2.407, "share_of_its_oxygens_on_Si": 0.5, "share_of_its_oxygens_on_Hf": 0.36}}, "Si_O_Si_bridges": 44, "oxygens_on_one_Si": 8, "O_O_bonds": 0}, "structure_from_the_learned_potentials": {"cell_angstrom": [10.5, 10.5, 30.0], "elements": "O O O O O O O O O O Si O O Si O Si O Si Si Si O O Si O Si Si O O O O O O O O O Si Si Si Si O O O O Si Si Si Si O O O O O O Si O Si Si Si O Si Si O O O Si O O O O O O O O O Hf O O Hf O O O O Hf Hf O Hf Hf O O O O O O O Hf Hf Hf O O O Hf O O O O Hf O O O O O Hf Hf O O O O Hf O O O Hf Hf O O Hf Hf O O O Hf O Hf O O Hf Hf O Hf O Hf O O O La O O O La La O O La O O La Dy O O La O O O Dy", "tags": "11111101011001100110110011000111111010000000110010101101010001010100000021221212222211112112111112211221111222121222221121212211222221111121221111111111111111111111", "positions_angstrom": [[1.985, 4.962, 11.942], [3.893, 5.419, 10.363], [9.437, 9.842, 11.071], [1.29, 0.539, 10.355], [9.89, 5.286, 11.527], [0.235, 3.983, 13.718], [4.453, 9.65, 7.038], [9.797, 7.906, 20.926], [8.537, 1.467, 6.59], [0.568, 7.997, 11.641], [3.391, 4.313, 11.484], [7.376, 3.233, 5.277], [0.946, 4.693, 7.279], [4.937, 3.054, 13.839], [5.912, 0.17, 10.91], [6.876, 3.673, 9.2], [5.668, 2.308, 6.802], [5.858, 0.18, 12.541], [1.52, 2.162, 10.585], [7.638, 4.477, 6.318], [7.592, 4.706, 10.255], [6.973, 2.129, 9.67], [7.037, 1.801, 6.062], [3.736, 7.984, 9.097], [10.416, 2.472, 13.171], [10.404, 10.292, 9.821], [4.227, 7.091, 6.691], [0.634, 2.072, 6.87], [2.06, 8.692, 7.172], [8.882, 8.153, 13.106], [2.999, 7.624, 12.666], [6.04, 3.684, 14.822], [4.605, 9.597, 12.82], [0.298, 2.576, 11.563], [0.801, 6.441, 13.642], [10.15, 5.696, 7.302], [1.44, 7.842, 13.005], [1.544, 3.213, 7.608], [5.978, 0.838, 9.449], [6.539, 0.26, 5.685], [0.088, 8.867, 9.004], [5.784, 6.479, 8.667], [7.687, 3.846, 7.816], [4.573, 2.698, 7.928], [4.607, 7.926, 12.662], [4.64, 6.799, 9.834], [0.469, 8.68, 7.422], [9.09, 5.178, 6.177], [5.192, 7.502, 11.19], [5.279, 3.87, 8.842], [5.169, 1.574, 13.105], [10.352, 9.984, 6.646], [2.958, 2.722, 11.174], [9.427, 8.257, 11.609], [9.738, 0.863, 8.777], [0.561, 5.142, 12.649], [5.798, 6.813, 7.06], [8.896, 5.711, 10.289], [4.536, 1.378, 8.884], [9.944, 0.983, 7.176], [3.575, 8.362, 7.508], [5.419, 7.258, 13.846], [6.461, 5.6, 6.231], [0.868, 1.311, 13.802], [6.073, 9.755, 6.901], [7.112, 10.251, 13.384], [9.519, 5.755, 8.796], [6.605, 8.215, 6.749], [3.15, 3.108, 7.267], [6.627, 10.364, 8.317], [1.504, 2.949, 9.196], [10.481, 7.232, 6.905], [4.556, 1.346, 22.906], [9.897, 10.467, 21.003], [1.054, 8.067, 24.296], [1.051, 9.321, 22.712], [8.246, 5.209, 18.951], [6.302, 5.482, 23.195], [1.156, 2.437, 18.956], [1.056, 6.595, 22.908], [6.302, 4.108, 24.665], [8.05, 9.323, 22.713], [9.803, 5.484, 23.195], [4.555, 2.815, 24.297], [7.763, 2.618, 18.765], [1.018, 3.843, 20.566], [9.97, 1.16, 19.194], [0.781, 7.75, 18.745], [8.053, 6.598, 22.905], [6.403, 5.446, 16.829], [3.481, 9.936, 16.107], [1.056, 4.069, 22.716], [6.321, 7.994, 20.613], [2.823, 10.494, 21.086], [4.541, 3.922, 20.56], [1.042, 9.062, 20.566], [8.102, 9.6, 17.419], [2.805, 1.668, 24.723], [2.803, 4.109, 24.674], [4.486, 2.44, 18.911], [7.98, 3.856, 20.524], [9.798, 1.669, 24.723], [2.805, 6.919, 24.723], [6.211, 0.004, 21.031], [8.059, 0.035, 19.324], [6.253, 1.291, 19.354], [2.79, 5.184, 21.001], [6.303, 9.359, 24.671], [8.054, 1.351, 22.897], [4.553, 6.598, 22.904], [2.779, 7.996, 20.693], [9.801, 0.233, 23.196], [2.787, 1.293, 19.508], [6.302, 6.916, 24.722], [9.803, 6.919, 24.721], [4.559, 9.322, 22.71], [4.55, 4.07, 22.714], [2.803, 0.233, 23.195], [9.723, 2.71, 20.58], [0.824, 5.173, 19.064], [1.052, 1.346, 22.912], [4.54, 9.025, 20.613], [4.555, 8.067, 24.295], [8.326, 7.989, 18.781], [2.804, 9.36, 24.664], [8.053, 2.817, 24.292], [4.887, 9.406, 17.299], [4.435, 10.427, 19.075], [8.053, 4.075, 22.71], [6.308, 1.666, 24.72], [8.052, 8.067, 24.296], [9.802, 4.11, 24.667], [6.306, 0.23, 23.195], [2.808, 2.7, 20.892], [9.766, 5.209, 21.096], [9.8, 6.488, 19.474], [8.054, 9.055, 20.679], [6.382, 0.318, 17.397], [1.053, 2.819, 24.3], [4.508, 7.923, 18.661], [2.804, 5.481, 23.2], [9.798, 9.36, 24.668], [4.508, 5.115, 18.896], [1.167, 10.452, 19.1], [7.436, 7.117, 14.942], [4.517, 4.126, 12.637], [6.487, 8.34, 16.71], [9.277, 5.802, 16.105], [0.647, 7.136, 16.142], [9.328, 10.331, 14.107], [2.62, 6.074, 16.781], [8.586, 7.271, 10.631], [2.947, 0.474, 14.229], [9.07, 8.72, 15.886], [9.429, 0.65, 17.281], [8.103, 3.971, 16.7], [2.705, 6.466, 19.063], [3.639, 2.745, 14.802], [1.217, 8.938, 14.161], [4.287, 4.483, 16.552], [6.303, 5.213, 20.944], [6.257, 2.704, 20.823], [8.937, 2.053, 13.554], [6.335, 6.491, 18.885]]}, "structure_after_r2SCAN": {"cell_angstrom": [10.5, 10.5, 30.0], "elements": "O O O O O O O O O O Si O O Si O Si O Si Si Si O O Si O Si Si O O O O O O O O O Si Si Si Si O O O O Si Si Si Si O O O O O O Si O Si Si Si O Si Si O O O Si O O O O O O O O O Hf O O Hf O O O O Hf Hf O Hf Hf O O O O O O O Hf Hf Hf O O O Hf O O O O Hf O O O O O Hf Hf O O O O Hf O O O Hf Hf O O Hf Hf O O O Hf O Hf O O Hf Hf O Hf O Hf O O O La O O O La La O O La O O La Dy O O La O O O Dy", "tags": "11111101011001100110110011000111111010000000110010101101010001010100000021221212222211112112111112211221111222121222221121212211222221111121221111111111111111111111", "positions_angstrom": [[1.97, 4.989, 11.956], [3.732, 5.395, 10.195], [9.199, 9.896, 10.949], [1.162, 0.545, 10.462], [9.857, 5.387, 11.419], [0.05, 4.118, 13.601], [4.453, 9.65, 7.038], [9.2, 8.136, 20.414], [8.537, 1.467, 6.59], [0.288, 8.033, 11.403], [3.306, 4.305, 11.368], [7.376, 3.233, 5.277], [0.946, 4.693, 7.279], [4.885, 3.057, 13.575], [5.903, 0.091, 10.868], [6.876, 3.673, 9.2], [5.668, 2.308, 6.802], [5.737, 0.106, 12.487], [1.367, 2.186, 10.583], [7.638, 4.477, 6.318], [7.556, 4.712, 10.248], [6.966, 2.128, 9.677], [7.037, 1.801, 6.062], [3.736, 7.984, 9.097], [10.14, 2.654, 13.003], [10.326, 10.274, 9.826], [4.227, 7.091, 6.691], [0.634, 2.072, 6.87], [2.06, 8.692, 7.172], [8.686, 8.208, 12.98], [2.695, 7.85, 12.241], [6.017, 3.661, 14.511], [4.496, 9.529, 12.749], [0.09, 2.719, 11.408], [0.714, 6.582, 13.457], [10.15, 5.696, 7.302], [1.182, 8.0, 12.74], [1.544, 3.213, 7.608], [5.978, 0.838, 9.449], [6.539, 0.26, 5.685], [0.088, 8.867, 9.004], [5.784, 6.479, 8.667], [7.687, 3.846, 7.816], [4.573, 2.698, 7.928], [4.28, 7.887, 12.56], [4.587, 6.756, 9.8], [0.469, 8.68, 7.422], [9.09, 5.178, 6.177], [5.09, 7.38, 11.218], [5.279, 3.87, 8.842], [5.058, 1.538, 12.927], [10.352, 9.984, 6.646], [2.797, 2.696, 11.228], [9.168, 8.317, 11.481], [9.738, 0.863, 8.777], [0.501, 5.24, 12.55], [5.798, 6.813, 7.06], [8.814, 5.76, 10.238], [4.536, 1.378, 8.884], [9.944, 0.983, 7.176], [3.575, 8.362, 7.508], [4.706, 7.034, 13.841], [6.461, 5.6, 6.231], [0.583, 1.511, 13.657], [6.073, 9.755, 6.901], [6.92, 10.18, 13.427], [9.519, 5.755, 8.796], [6.605, 8.215, 6.749], [3.15, 3.108, 7.267], [6.627, 10.364, 8.317], [1.504, 2.949, 9.196], [10.481, 7.232, 6.905], [3.939, 1.585, 22.36], [9.285, 10.711, 20.458], [0.437, 8.306, 23.75], [0.434, 9.56, 22.167], [7.665, 5.407, 18.459], [5.685, 5.722, 22.65], [0.515, 2.681, 18.42], [0.439, 6.835, 22.362], [5.685, 4.347, 24.12], [7.433, 9.562, 22.167], [9.186, 5.724, 22.65], [3.938, 3.055, 23.752], [7.268, 2.774, 18.295], [0.422, 4.08, 20.018], [9.326, 1.43, 18.679], [0.199, 7.988, 18.257], [7.436, 6.838, 22.36], [5.968, 5.774, 16.297], [2.916, 10.15, 15.657], [0.44, 4.309, 22.17], [5.716, 8.223, 20.121], [2.18, 10.731, 20.539], [3.938, 4.142, 19.993], [0.438, 9.309, 20.018], [7.474, 9.852, 16.953], [2.188, 1.907, 24.178], [2.186, 4.348, 24.128], [3.898, 2.618, 18.484], [7.399, 4.073, 20.023], [9.182, 1.909, 24.177], [2.188, 7.159, 24.178], [5.603, 0.235, 20.491], [7.473, 0.235, 18.8], [5.642, 1.522, 18.86], [2.201, 5.413, 20.444], [5.686, 9.599, 24.125], [7.437, 1.59, 22.351], [3.936, 6.837, 22.358], [2.176, 8.234, 20.156], [9.184, 0.472, 22.651], [2.159, 1.528, 18.971], [5.685, 7.156, 24.177], [9.186, 7.158, 24.176], [3.942, 9.562, 22.165], [3.934, 4.31, 22.169], [2.186, 0.473, 22.65], [9.142, 2.939, 20.097], [0.226, 5.419, 18.506], [0.435, 1.585, 22.367], [3.931, 9.246, 20.093], [3.938, 8.306, 23.75], [7.702, 8.182, 18.292], [2.187, 9.6, 24.119], [7.436, 3.056, 23.746], [4.311, 9.62, 16.841], [3.804, 10.632, 18.563], [7.436, 4.314, 22.164], [5.691, 1.906, 24.174], [7.436, 8.307, 23.751], [9.185, 4.35, 24.121], [5.689, 0.47, 22.649], [2.173, 2.936, 20.351], [9.175, 5.444, 20.562], [9.198, 6.716, 18.966], [7.453, 9.256, 20.16], [5.756, 0.576, 16.923], [0.436, 3.058, 23.754], [3.957, 8.117, 18.164], [2.187, 5.72, 22.654], [9.181, 9.6, 24.122], [3.94, 5.305, 18.286], [0.522, 10.695, 18.536], [7.054, 7.302, 14.624], [4.594, 4.12, 12.325], [5.941, 8.635, 16.186], [8.791, 5.973, 15.616], [0.103, 7.398, 15.797], [9.138, 10.532, 14.041], [2.134, 6.494, 16.297], [8.354, 7.292, 10.516], [2.68, 0.705, 13.788], [8.644, 8.865, 15.634], [8.785, 0.919, 16.668], [7.627, 4.073, 16.227], [2.154, 6.68, 18.567], [3.494, 2.946, 14.411], [0.903, 9.155, 13.806], [3.863, 5.219, 15.664], [5.687, 5.451, 20.397], [5.682, 2.951, 20.302], [8.648, 2.24, 13.307], [5.752, 6.675, 18.435]]}, "notes_on_the_results": {"known_limit": "Where our DFT code holds a lanthanide's 4f shell in the core, it uses pslibrary's PAW files with an added f projector. That projector was set by agreement with VASP, so a repeat in VASP isn't wholly independent. "}, "run_times": ["melt and quench of 2 cells with the learned potential PET-MAD, 64 runs (164 atoms): 2,838 to 6,521 s each on 4 vCPUs (AMD EPYC, Intel Xeon).", "r²SCAN relaxation in our DFT code, 127 runs (164 atoms): 148 to 838 s each on 16 vCPUs (AMD EPYC, Intel Xeon).", "HSE06 single point in our DFT code, 4 runs (164 atoms): 502 to 893 s each on 16 vCPUs (AMD EPYC, Intel Xeon)."]}